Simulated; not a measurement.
{"formula": "Rb2YOsO6", "space_group": "Fm-3m", "property": "relaxed structure and formation energy", "method": {"name": "r²SCAN", "program": "dft", "known_error": "On oxides and halides in our tests, it missed measured formation enthalpies by 0.07 eV per atom and volumes by 1% on average. Its competing phases and elements may have used any of our builds. Put on one zero, their energies agreed within 0.13 meV per atom in nine of ten, but about one magnetic run in fifty ended in another state."}, "notes": ["A learned potential took the relaxation's first steps, and DFT finished it. No distortion of lower symmetry was looked for, except any that an order of spins or orbitals brings, so the crystal may be unstable against one.", "The values with spin–orbit coupling rest on a further run, with no atom moved and the spins started along c. All the others leave it out.", "The hull is built from a list of measured and predicted phases of these elements, in the same method. Most of those were relaxed by a learned potential and then loosely by DFT, which in a few left the potential's cell as it was.", "In our tests the cohesive energies of 22 transition metals missed by 0.4 eV per atom on average, and a compound carries its elements' errors in proportion.", "The states at the Fermi level are averaged over about 0.1 eV.", "The formation energy is relative to bcc Rb, hcp Y (ferromagnetic in r²SCAN, unlike the real metal; the moments lower that metal by about 40 meV per Y atom), hcp Os and O₂ molecules.", "Our list of phases has no other structure of this formula, so none was compared.", "Without a U, r²SCAN can turn an insulating oxide or halide with moments into a metal.", "r²SCAN can give a metal moments that are too large, or that the real one lacks, and can choose the wrong order."], "caution": "Some of these results are doubtful; see the notes after them.", "structure": {"cell": {"a": 8.313}, "sites": [["Rb", "8c", 0.25, 0.25, 0.25], ["Y", "4a", 0, 0, 0], ["Os", "4b", 0.5, 0.5, 0.5], ["O", "24e", 0.273, 0, 0]], "relaxed_in": "r²SCAN", "before_relaxation": {"source": "a calculated one from the Open Quantum Materials Database", "space_group": "Fm-3m", "cell": {"a": 8.334}, "sites": [["Rb", "8c", 0.25, 0.25, 0.25], ["Y", "4a", 0, 0, 0], ["Os", "4b", 0.5, 0.5, 0.5], ["O", "24e", 0.2716, 0, 0]]}}, "values": {"formation_energy_eV_per_atom": -2.095, "energy_above_hull_meV_per_atom": 20, "cohesive_energy_eV_per_atom": 5.17, "band_gap_eV": 0.0, "states_at_fermi_level_per_eV_per_atom": 0.37, "unenhanced_sommerfeld_coefficient_mJ_per_K2_per_mol_of_atoms": 0.86, "density_g_per_cm3": 6.31, "volume_Å3_per_atom": 14.36, "magnetic_order": "antiferromagnetic", "kind_of_order_is_decided_in_this_method": false, "net_moment_μB_per_formula_unit": 0.0, "formation_energy_with_spin_orbit_eV_per_atom": -2.1, "band_gap_with_spin_orbit_eV": 0.0, "states_at_fermi_level_with_spin_orbit_per_eV_per_atom": 0.34, "dimensions_of_bonding": 3, "is_polar": false, "nearest_neighbours_Å": {"Os–O": 1.89, "Y–O": 2.27, "Rb–O": 2.95}, "neighbours": {"Rb": "12 O at 2.95 Å [RbO₁₂ cuboctahedron]", "Y": "6 O at 2.27 Å [YO₆ octahedron]", "Os": "6 O at 1.89 Å [OsO₆ octahedron]", "O": "1 Os at 1.89 Å, 1 Y at 2.27 Å and 4 Rb at 2.95 Å"}, "shortest_distances_of_other_pairs_Å": {"Rb–Y": 3.6, "Rb–Os": 3.6}, "lowest_mixture_of_other_formulas": [{"formula": "Rb4Os2O9", "space_group": "P-1", "share_of_atoms": 0.75, "formation_energy_eV_per_atom": -1.53, "structure_is_from": "our own calculations"}, {"formula": "Y2O3", "space_group": "Ia-3", "share_of_atoms": 0.25, "formation_energy_eV_per_atom": -3.871, "structure_is_from": "the Materials Project"}], "energy_above_that_mixture_meV_per_atom": 20}, "notes_on_the_results": {"notes": ["Through its 6 O, Y shares corners with 6 Os. Through its 6 O, Os shares corners with 6 Y. That count leaves out Rb.", "The relaxed crystal is itself among the listed phases, one from OQMD.", "The magnetic order is undecided, since the lowest states are too close to rank with confidence."]}, "run_times": {"relaxation_and_ground_state": ["The learned potential PET-MAD, first guess at the structure, which DFT may not use (10 atoms): 9 s on 4 vCPUs (Intel Xeon).", "r²SCAN single point, 14 runs: from 5 s (10 atoms, 6×6×6 k-mesh, light settings) to 27 s (20 atoms, 108 k-points, spin-polarised, light settings) on 4 vCPUs (Intel Xeon), summing to 2.8 min.", "r²SCAN single point, 4 runs (20 atoms, spin-polarised): from 4 s (108 k-points, light settings) to 10 s (432 k-points) on 16 vCPUs (AMD EPYC), summing to 25 s.", "r²SCAN relaxation, 2 runs (10 atoms, 7×7×7 k-mesh, spin-polarised): 4 s (4 steps) and 7 s (6 steps) on 16 vCPUs (AMD EPYC).", "r²SCAN single point with band energies (20 atoms, 432 k-points, bands at 98 k-points, spin-polarised): 15 s on 16 vCPUs (AMD EPYC).", "r²SCAN single point with density of states (20 atoms, 64 k-points, 512-point k-mesh for the density of states, spin-polarised): 23 s on 16 vCPUs (Intel Xeon).", "r²SCAN+SOC single point with density of states (20 atoms, 64 k-points, 512-point k-mesh for the density of states): 2.3 min on 16 vCPUs (Intel Xeon).", "Together these used 68 vCPU-minutes."]}}